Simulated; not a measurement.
{"formula": "NiRu2B2", "space_group": "P4/mbm", "property": "relaxed structure and formation energy", "method": {"name": "r²SCAN", "program": "dft", "known_error": "On alloys and other crystals with few anions or none in our tests, it missed measured formation enthalpies by 0.05 eV per atom and volumes by 1.5% on average. Its competing phases and elements may have used any of our builds. Put on one zero, their energies agreed within 0.13 meV per atom in nine of ten, but about one magnetic run in fifty ended in another state."}, "notes": ["A learned potential took the relaxation's first steps, and DFT finished it. No distortion of lower symmetry was looked for, except any that an order of spins or orbitals brings, so the crystal may be unstable against one.", "The hull is built from a list of measured and predicted phases of these elements, in the same method. Most of those were relaxed by a learned potential and then loosely by DFT, which in a few left the potential's cell as it was.", "In our tests the cohesive energies of 22 transition metals missed by 0.4 eV per atom on average, and a compound carries its elements' errors in proportion.", "The states at the Fermi level are averaged over about 0.1 eV.", "Our list of phases has no other structure of this formula, so none was compared."], "structure": {"cell": {"a": 5.362, "c": 3.349}, "sites": [["Ni", "2a", 0, 0, 0], ["Ru", "4h", 0.1746, 0.6746, 0.5], ["B", "4g", 0.3777, 0.8777, 0]], "relaxed_in": "r²SCAN", "before_relaxation": {"source": "a calculated one from the Alexandria database", "space_group": "P4/mbm", "cell": {"a": 5.409, "c": 3.377}, "sites": [["Ni", "2a", 0, 0, 0], ["Ru", "4h", 0.1747, 0.6747, 0.5], ["B", "4g", 0.3786, 0.8786, 0]]}}, "values": {"formation_energy_eV_per_atom": -0.22, "energy_above_hull_meV_per_atom": 81, "cohesive_energy_eV_per_atom": 6.15, "band_gap_eV": 0.0, "states_at_fermi_level_per_eV_per_atom": 0.61, "unenhanced_sommerfeld_coefficient_mJ_per_K2_per_mol_of_atoms": 1.44, "density_g_per_cm3": 9.74, "volume_Å3_per_atom": 9.63, "magnetic_order": "none", "dimensions_of_bonding": 3, "is_polar": false, "nearest_neighbours_Å": {"B–B": 1.85, "Ni–B": 2.13, "Ru–B": 2.28}, "neighbours": {"Ni": "4 B at 2.13 Å and 8 Ru at 2.59 Å", "Ru": "6 B (2 at 2.28 and 4 at 2.33 Å), 4 Ni at 2.59 Å and 5 Ru (1 at 2.65 and 4 at 2.80 Å)", "B": "1 B at 1.85 Å, 2 Ni at 2.13 Å and 6 Ru (2 at 2.28 and 4 at 2.33 Å)"}, "shortest_distances_of_other_pairs_Å": {"Ni–Ni": 3.35}, "lowest_mixture_of_other_formulas": [{"formula": "RuB", "space_group": "P-6m2", "share_of_atoms": 0.667, "formation_energy_eV_per_atom": -0.356, "structure_is_by_analogy": true}, {"formula": "Ni3B", "space_group": "Pnma", "share_of_atoms": 0.267, "formation_energy_eV_per_atom": -0.241, "structure_is_from": "the Materials Project"}, {"formula": "Ru", "share_of_atoms": 0.067}], "energy_above_that_mixture_meV_per_atom": 81}, "notes_on_the_results": {"notes": ["The formation energy is relative to ferromagnetic fcc Ni, hcp Ru and α-rhombohedral B.", "No lower state came from starting with parallel or opposed spins. The first, coarse run had moments, which died in the relaxation."]}, "run_times": {"relaxation_and_ground_state": ["The learned potential PET-OMat, first guess at the structure, which DFT may not use (10 atoms): 11 s on 4 vCPUs (AMD EPYC).", "r²SCAN single point, 10 runs: from 4 s (10 atoms, 350 k-points, light settings) to 34 s (20 atoms, 192 k-points, spin-polarised, light settings) on 4 vCPUs, summing to 2.1 min.", "r²SCAN single point, 2 runs (20 atoms, 192 k-points, spin-polarised, light settings): 8 s each on 16 vCPUs (AMD EPYC).", "r²SCAN relaxation, 2 runs (10 atoms, 384 k-points, spin-polarised, 6 steps): 11 to 19 s each on 16 vCPUs (Intel Xeon).", "r²SCAN single point with band energies (10 atoms, 448 k-points, bands at 228 k-points): 6 s on 16 vCPUs (AMD EPYC).", "Together these used 23 vCPU-minutes."]}}